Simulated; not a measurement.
{"formula": "YWN3", "space_group": "P2_1/m", "property": "spin–orbit splittings at the band edges", "method": {"name": "r²SCAN with spin–orbit coupling", "program": "dft", "known_error": "In our tests on 11 semiconductors with no atom heavier than tellurium, r²SCAN's split-off energies were typically 5% under the measured ones (in Carrier and Wei, arXiv:cond-mat/0403409), while its gaps are usually too narrow, and its spin splittings have had only one test against measurement (Sakano et al., arXiv:1205.3005)."}, "notes": ["The bands, and so the gap, were made self-consistent with spin–orbit coupling, with no atom moved.", "The crystal has an inversion, which with time reversal keeps every level twofold, so no band's spins are split.", "The remaining notes are on the crystal's structure and ground state.", "The gap in r²SCAN is typically 20 to 30% too narrow, by our tests."], "caution": "The crystal's structure or ground state is in some doubt; see the notes after the results.", "structure": {"cell": {"a": 5.714, "b": 3.633, "c": 7.924, "beta": 108.28}, "sites": [["Y", "2e", 0.2015, 0.25, 0.3998], ["W", "2e", 0.3847, 0.25, 0.8197], ["N", "2e", 0.0728, 0.25, 0.6539], ["N", "2e", 0.5612, 0.25, 0.6637], ["N", "2e", 0.6324, 0.25, 0.0904]], "relaxed_in": "r²SCAN", "starting_structure": "a calculated one from the Materials Project"}, "values": {"r²SCAN_gap_without_the_coupling_eV": 1.75, "r²SCAN_gap_with_the_coupling_eV": 1.75, "valence_top_at": "Γ", "conduction_bottom_at": "Γ", "valence_spin_splitting_meV": 0, "valence_spin_splitting_coefficient_α_eV_Å": 0, "conduction_spin_splitting_meV": 0, "conduction_spin_splitting_coefficient_α_eV_Å": 0}, "ground_state": {"method": "r²SCAN", "program": "dft", "energy_above_hull_meV_per_atom": 36, "magnetic_order": "none"}, "notes_on_the_results": {"notes": ["Without the coupling, neither edge is a threefold level that lies clear of the other bands, so no split-off energy is given.", "The remaining notes are on the crystal's structure and ground state.", "The crystal lies 36 meV per atom above another structure of this formula, one from our own calculations in space group Pnma."]}, "run_times": {"this_property": ["r²SCAN+SOC single point with band energies (10 atoms, 60 k-points, with a search for the band edges over many further k-points): 10 s on 16 vCPUs (AMD EPYC)."]}}